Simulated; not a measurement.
{"formula": "Co7(TeO3)4Br6", "space_group": "C2/c", "property": "effective masses", "method": {"name": "r²SCAN+U without spin–orbit coupling or phonons, as the bare bands' conductivity masses, averaged over each edge's carriers at 300 K", "program": "The DFT code and BoltzTraP2 26.3.1"}, "notes": ["A carrier's mass is the harmonic mean over directions.", "The distance to the next band is the least at one k-point, among the states within 0.1 eV of the edge.", "A density-of-states mass is that of one band with both spins which would hold as many carriers.", "Spin–orbit coupling on its heavy atoms can change the masses markedly.", "The moments are held in their order, which a real crystal may have lost at 300 K. Another order, even of nearly the same energy, can halve or double a heavy mass.", "Values are capped at 50 mₑ. A heavier mass is only rough, and the interpolation's noise can make it far too light.", "These masses can depend strongly on the U, and with the same U two codes differed by a quarter in one of our tests. Real carriers in such a crystal may hop as small polarons, which are left out.", "Coordinates of k are in the reciprocal axes of the conventional cell.", "The remaining notes are on the crystal's structure and ground state.", "In our tests on oxides, the gap in r²SCAN with a U missed measured ones by 0.5 eV on average, and was about as often too wide as too narrow.", "r²SCAN+U can choose the wrong magnetic order, or give one to a crystal that really has none."], "caution": "Some of these results are doubtful; see the notes after them.", "structure": {"cell": {"a": 20.838, "b": 8.573, "c": 14.76, "beta": 124.43}, "sites": [["Co", "4a", 0, 0, 0], ["Co", "8f", 0.1629, 0.1048, 0.1601], ["Co", "8f", 0.2109, 0.307, 0.8782], ["Co", "8f", 0.2112, 0.3201, 0.3813], ["Te", "8f", 0.1185, 0.009, 0.4015], ["Te", "8f", 0.1784, 0.5025, 0.1416], ["Br", "8f", 0.0485, 0.2435, 0.1441], ["Br", "8f", 0.092, 0.1814, 0.6781], ["Br", "8f", 0.1157, 0.4865, 0.8862], ["O", "8f", 0.0958, 0.0295, 0.007], ["O", "8f", 0.1843, 0.18, 0.4716], ["O", "8f", 0.1984, 0.1366, 0.9601], ["O", "8f", 0.2114, 0.2985, 0.1435], ["O", "8f", 0.2258, 0.4983, 0.3001], ["O", "8f", 0.2318, 0.1114, 0.3262]], "relaxed_in": "r²SCAN+U (U = 2.3 eV on Co)", "starting_structure": "a calculated one from the Materials Project"}, "values": {"electron_mass_mₑ": "over 50", "electron_masses_by_direction_mₑ": {"at 8° from a": "over 50", "at 8° from the normal to the ab plane": "over 50", "along b": "over 50"}, "electron_density_of_states_mass_mₑ": 12, "effective_density_of_conduction_states_at_300_K_per_cm3": 1e+21, "conduction_bottom_at": "zone-boundary point k = (0.5, 0.5, 0)", "distance_to_the_next_conduction_band_of_its_spin_eV": 0.0, "distance_to_the_conduction_bottom_of_the_other_spin_eV": 0.31, "hole_mass_mₑ": 6.0, "hole_masses_by_direction_mₑ": {"along b": 3.0, "at 2° from c": 8.5, "at 2° from the normal to the bc plane": 20}, "hole_density_of_states_mass_mₑ": 6.6, "effective_density_of_valence_states_at_300_K_per_cm3": 4.2e+20, "valence_top_at": "Γ", "distance_to_the_next_valence_band_of_its_spin_eV": 0.0, "distance_to_the_valence_top_of_the_other_spin_eV": 0.02}, "ground_state": {"method": "r²SCAN+U", "program": "dft", "energy_above_hull_meV_per_atom": 0, "magnetic_order": "ferrimagnetic"}, "notes_on_the_results": {"notes": ["The conduction band comes within 0.02 eV of its bottom at Γ too.", "Electrons, whose edge lies at the zone-boundary point k = (0.5, 0.5, 0): 54 mₑ at 8° from a, 200 at 8° from the normal to the ab plane and 270 along b, with a harmonic mean of 110. Their band comes within 0.02 eV of that edge at Γ, where the gap counts as direct. Their density-of-states mass, that of one band with both spins which would hold as many carriers as all their valleys do, is 11.9 mₑ. At the edge's own wavevector, the next band of its spin lies 0.03 eV higher. Among the states within 0.1 eV of the edge, that vertical distance falls to zero. The other spin's edge lies about 0.31 eV higher.", "HSE06 puts the conduction bottom at Γ, so the electrons' masses may differ from these.", "HSE06 puts the valence top at zone-boundary point k = (0.5, 0.5, 0), so the holes' masses may differ from these."], "on_the_method": {"known_error": "We have no test on magnets or on bands as narrow as its electrons' and holes', whose masses depend strongly on the functional and the U, and whose real carriers often hop as small polarons."}}, "run_times": {"this_property": ["r²SCAN+U single point with band energies, 10 runs (58 atoms, 45 k-points, spin-polarised): from 42 s (bands at 1 k-point) to 11 min (bands at 148 k-points) on 16 vCPUs, summing to 61 min.", "BoltzTraP2, band interpolation and Boltzmann transport (58 atoms, 45 bands, 217 irreducible k-points): 8 s on 4 vCPUs (AMD EPYC).", "Together these used 16 vCPU-hours."]}}